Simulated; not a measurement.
{"series": "the step X• + H₂ → X–H + H (X is the site's own atom), at the dangling bonds in a stack of SiO₂ on diamond(111)", "what_changes": "the site", "about": "These values are gathered from the members' own records, and the series may have further members that aren't given here. A pair of members is compared in the methods that have both. The methods disagree on it if two put it in opposite orders, each by more than any stated margin, and it's otherwise too close to tell if one is within that margin. Signs are counted likewise. A percentage is null where the mean size is within the margin. Agreement between methods doesn't show that they're right.", "quantities": [{"quantity": "the barrier from the start, in eV", "methods_and_checks": ["Plane-wave PAW DFT, with waves that fade out about a cutoff of 510 eV and end at 561, the one k-point (¼, ¼, ¼) and 0.01 eV of Gaussian smearing. A learned potential proposed each route, and r²SCAN and HSE06 each relaxed its ends and its elastic band, unless a member's note says otherwise. The other hybrids are single points on HSE06's path, and the other functionals on r²SCAN's. Each member has its own lowest route, so the partner atoms can differ, as well as what the series changes. A route has a start and an end. Each is this route's own local minimum, with the reactants or the products side by side, and their lowest form can lie well under it. A site alone was relaxed once from the clean stack's structure, with no search for lower forms. Against 10 measured activation energies of H₂'s reaction with dangling bonds and of the H's loss, with zero-point terms, HSE06 was 0.35 eV off on average (16% of their size). That missed our marks, but beat predicting no change between like cases. The others' mean misses were: HISS 0.36 eV (17%), r²SCAN 0.39 eV (18%). At the Si and Ge of a channel, its barriers counted from H₂ in the gas were on average 0.33 eV too low (21%), and its energies to free an H atom 0.48 eV too high (18%). Some of the measured barriers count from H₂ dissolved in the oxide, which could move that first error by 0.1 eV (6%) either way. Those are all in Si, SiGe, SiC or SiO₂, and no other material's, passivant's or step's energy was checked."], "members": [{"member": "a dangling bond on C, backed by three C, at H201, 0.7 Å into the diamond from interface 1, diamond(111) under SiO₂", "HSE06": 0.54, "HISS": 0.61, "LC-ωPBE": 0.62, "r²SCAN": 0.55, "r²SCAN+rVV10": 0.53, "RPBE": 0.58}, {"member": "a dangling bond on C, backed by three C, at H202, 0.7 Å into the diamond from interface 1, diamond(111) under SiO₂", "HSE06": 0.6, "HISS": 0.66, "LC-ωPBE": 0.67, "r²SCAN": 0.6, "r²SCAN+rVV10": 0.58, "RPBE": 0.65}, {"member": "a dangling bond on C, backed by three C, at H203, 0.8 Å into the diamond from interface 2, diamond(111) under SiO₂", "HSE06": 0.08, "HISS": 0.18, "LC-ωPBE": 0.15, "r²SCAN": 0.07, "r²SCAN+rVV10": 0.06, "RPBE": 0.01}, {"member": "a dangling bond on C, backed by three C, at H204, 0.7 Å into the diamond from interface 2, diamond(111) under SiO₂", "HSE06": 0.46, "HISS": 0.55, "LC-ωPBE": 0.54, "r²SCAN": 0.46, "r²SCAN+rVV10": 0.44, "RPBE": 0.46}], "agreement": {"margin": 0.05, "all methods": {"on_each_member's_sign": {"agree": 3, "disagree": 0, "too_close_to_tell": 1}, "on_each_pair's_order": {"agree": 5, "disagree": 0, "too_close_to_tell": 1}}, "HISS against HSE06": {"on_each_member's_sign": {"agree": 4, "disagree": 0}, "on_each_pair's_order": {"agree": 5, "disagree": 0, "too_close_to_tell": 1}, "mean_difference": 0.08, "mean_absolute_difference_as_percent_of_the_mean_size": 19.0, "mean_absolute_difference_in_changes_between_members_as_percent_of_their_mean_size": 8.5}, "LC-ωPBE against HSE06": {"on_each_member's_sign": {"agree": 4, "disagree": 0}, "on_each_pair's_order": {"agree": 5, "disagree": 0, "too_close_to_tell": 1}, "mean_difference": 0.075, "mean_absolute_difference_as_percent_of_the_mean_size": 17.9, "mean_absolute_difference_in_changes_between_members_as_percent_of_their_mean_size": 2.4}, "r²SCAN against HSE06": {"on_each_member's_sign": {"agree": 4, "disagree": 0}, "on_each_pair's_order": {"agree": 5, "disagree": 0, "too_close_to_tell": 1}, "mean_difference": 0.0, "mean_absolute_difference_as_percent_of_the_mean_size": 1.2, "mean_absolute_difference_in_changes_between_members_as_percent_of_their_mean_size": 3.7}, "r²SCAN+rVV10 against HSE06": {"on_each_member's_sign": {"agree": 4, "disagree": 0}, "on_each_pair's_order": {"agree": 5, "disagree": 0, "too_close_to_tell": 1}, "mean_difference": -0.0175, "mean_absolute_difference_as_percent_of_the_mean_size": 4.2, "mean_absolute_difference_in_changes_between_members_as_percent_of_their_mean_size": 1.8}, "RPBE against HSE06": {"on_each_member's_sign": {"agree": 3, "disagree": 0, "too_close_to_tell": 1}, "on_each_pair's_order": {"agree": 6, "disagree": 0}, "mean_difference": 0.005, "mean_absolute_difference_as_percent_of_the_mean_size": 9.5, "mean_absolute_difference_in_changes_between_members_as_percent_of_their_mean_size": 24.4}}}, {"quantity": "the reverse barrier, in eV", "methods_and_checks": ["Plane-wave PAW DFT, with waves that fade out about a cutoff of 510 eV and end at 561, the one k-point (¼, ¼, ¼) and 0.01 eV of Gaussian smearing. A learned potential proposed each route, and r²SCAN and HSE06 each relaxed its ends and its elastic band, unless a member's note says otherwise. The other hybrids are single points on HSE06's path, and the other functionals on r²SCAN's. Each member has its own lowest route, so the partner atoms can differ, as well as what the series changes. A route has a start and an end. Each is this route's own local minimum, with the reactants or the products side by side, and their lowest form can lie well under it. A site alone was relaxed once from the clean stack's structure, with no search for lower forms. Against 10 measured activation energies of H₂'s reaction with dangling bonds and of the H's loss, with zero-point terms, HSE06 was 0.35 eV off on average (16% of their size). That missed our marks, but beat predicting no change between like cases. The others' mean misses were: HISS 0.36 eV (17%), r²SCAN 0.39 eV (18%). At the Si and Ge of a channel, its barriers counted from H₂ in the gas were on average 0.33 eV too low (21%), and its energies to free an H atom 0.48 eV too high (18%). Some of the measured barriers count from H₂ dissolved in the oxide, which could move that first error by 0.1 eV (6%) either way. Those are all in Si, SiGe, SiC or SiO₂, and no other material's, passivant's or step's energy was checked."], "members": [{"member": "a dangling bond on C, backed by three C, at H201, 0.7 Å into the diamond from interface 1, diamond(111) under SiO₂", "HSE06": 0.56, "HISS": 0.66, "LC-ωPBE": 0.72, "r²SCAN": 0.45, "r²SCAN+rVV10": 0.46, "RPBE": 0.4}, {"member": "a dangling bond on C, backed by three C, at H202, 0.7 Å into the diamond from interface 1, diamond(111) under SiO₂", "HSE06": 0.58, "HISS": 0.68, "LC-ωPBE": 0.74, "r²SCAN": 0.46, "r²SCAN+rVV10": 0.46, "RPBE": 0.43}, {"member": "a dangling bond on C, backed by three C, at H203, 0.8 Å into the diamond from interface 2, diamond(111) under SiO₂", "HSE06": 0.33, "HISS": 0.41, "LC-ωPBE": 0.46, "r²SCAN": 0.25, "r²SCAN+rVV10": 0.26, "RPBE": 0.17}, {"member": "a dangling bond on C, backed by three C, at H204, 0.7 Å into the diamond from interface 2, diamond(111) under SiO₂", "HSE06": 0.52, "HISS": 0.63, "LC-ωPBE": 0.69, "r²SCAN": 0.42, "r²SCAN+rVV10": 0.43, "RPBE": 0.37}], "agreement": {"margin": 0.05, "all methods": {"on_each_member's_sign": {"agree": 4, "disagree": 0}, "on_each_pair's_order": {"agree": 3, "disagree": 0, "too_close_to_tell": 3}}, "HISS against HSE06": {"on_each_member's_sign": {"agree": 4, "disagree": 0}, "on_each_pair's_order": {"agree": 3, "disagree": 0, "too_close_to_tell": 3}, "mean_difference": 0.0975, "mean_absolute_difference_as_percent_of_the_mean_size": 19.6, "mean_absolute_difference_in_changes_between_members_as_percent_of_their_mean_size": 11.4}, "LC-ωPBE against HSE06": {"on_each_member's_sign": {"agree": 4, "disagree": 0}, "on_each_pair's_order": {"agree": 3, "disagree": 0, "too_close_to_tell": 3}, "mean_difference": 0.155, "mean_absolute_difference_as_percent_of_the_mean_size": 31.2, "mean_absolute_difference_in_changes_between_members_as_percent_of_their_mean_size": 15.2}, "r²SCAN against HSE06": {"on_each_member's_sign": {"agree": 4, "disagree": 0}, "on_each_pair's_order": {"agree": 3, "disagree": 0, "too_close_to_tell": 3}, "mean_difference": -0.103, "mean_absolute_difference_as_percent_of_the_mean_size": 20.6, "mean_absolute_difference_in_changes_between_members_as_percent_of_their_mean_size": 16.5}, "r²SCAN+rVV10 against HSE06": {"on_each_member's_sign": {"agree": 4, "disagree": 0}, "on_each_pair's_order": {"agree": 3, "disagree": 0, "too_close_to_tell": 3}, "mean_difference": -0.095, "mean_absolute_difference_as_percent_of_the_mean_size": 19.1, "mean_absolute_difference_in_changes_between_members_as_percent_of_their_mean_size": 20.3}, "RPBE against HSE06": {"on_each_member's_sign": {"agree": 4, "disagree": 0}, "on_each_pair's_order": {"agree": 4, "disagree": 0, "too_close_to_tell": 2}, "mean_difference": -0.155, "mean_absolute_difference_as_percent_of_the_mean_size": 31.2, "mean_absolute_difference_in_changes_between_members_as_percent_of_their_mean_size": 5.1}}}, {"quantity": "the reaction energy, in eV", "methods_and_checks": ["Plane-wave PAW DFT, with waves that fade out about a cutoff of 510 eV and end at 561, the one k-point (¼, ¼, ¼) and 0.01 eV of Gaussian smearing. A learned potential proposed each route, and r²SCAN and HSE06 each relaxed its ends and its elastic band, unless a member's note says otherwise. The other hybrids are single points on HSE06's path, and the other functionals on r²SCAN's. Each member has its own lowest route, so the partner atoms can differ, as well as what the series changes. A route has a start and an end. Each is this route's own local minimum, with the reactants or the products side by side, and their lowest form can lie well under it. A site alone was relaxed once from the clean stack's structure, with no search for lower forms. Against 10 measured activation energies of H₂'s reaction with dangling bonds and of the H's loss, with zero-point terms, HSE06 was 0.35 eV off on average (16% of their size). That missed our marks, but beat predicting no change between like cases. The others' mean misses were: HISS 0.36 eV (17%), r²SCAN 0.39 eV (18%). At the Si and Ge of a channel, its barriers counted from H₂ in the gas were on average 0.33 eV too low (21%), and its energies to free an H atom 0.48 eV too high (18%). Some of the measured barriers count from H₂ dissolved in the oxide, which could move that first error by 0.1 eV (6%) either way. Those are all in Si, SiGe, SiC or SiO₂, and no other material's, passivant's or step's energy was checked."], "members": [{"member": "a dangling bond on C, backed by three C, at H201, 0.7 Å into the diamond from interface 1, diamond(111) under SiO₂", "HSE06": -0.02, "HISS": -0.05, "LC-ωPBE": -0.1, "r²SCAN": 0.1, "r²SCAN+rVV10": 0.07, "RPBE": 0.17}, {"member": "a dangling bond on C, backed by three C, at H202, 0.7 Å into the diamond from interface 1, diamond(111) under SiO₂", "HSE06": 0.02, "HISS": -0.02, "LC-ωPBE": -0.07, "r²SCAN": 0.14, "r²SCAN+rVV10": 0.11, "RPBE": 0.22}, {"member": "a dangling bond on C, backed by three C, at H203, 0.8 Å into the diamond from interface 2, diamond(111) under SiO₂", "HSE06": -0.24, "HISS": -0.23, "LC-ωPBE": -0.32, "r²SCAN": -0.18, "r²SCAN+rVV10": -0.2, "RPBE": -0.16}, {"member": "a dangling bond on C, backed by three C, at H204, 0.7 Å into the diamond from interface 2, diamond(111) under SiO₂", "HSE06": -0.06, "HISS": -0.08, "LC-ωPBE": -0.14, "r²SCAN": 0.03, "r²SCAN+rVV10": 0.01, "RPBE": 0.09}], "agreement": {"margin": 0.05, "all methods": {"on_each_member's_sign": {"agree": 1, "disagree": 3}, "on_each_pair's_order": {"agree": 4, "disagree": 0, "too_close_to_tell": 2}}, "HISS against HSE06": {"on_each_member's_sign": {"agree": 2, "disagree": 0, "too_close_to_tell": 2}, "on_each_pair's_order": {"agree": 4, "disagree": 0, "too_close_to_tell": 2}, "mean_difference": -0.02, "mean_absolute_difference_as_percent_of_the_mean_size": 29.4, "mean_absolute_difference_in_changes_between_members_as_percent_of_their_mean_size": 19.5}, "LC-ωPBE against HSE06": {"on_each_member's_sign": {"agree": 2, "disagree": 0, "too_close_to_tell": 2}, "on_each_pair's_order": {"agree": 4, "disagree": 0, "too_close_to_tell": 2}, "mean_difference": -0.0825, "mean_absolute_difference_as_percent_of_the_mean_size": 97.1, "mean_absolute_difference_in_changes_between_members_as_percent_of_their_mean_size": 3.7}, "r²SCAN against HSE06": {"on_each_member's_sign": {"agree": 1, "disagree": 0, "too_close_to_tell": 3}, "on_each_pair's_order": {"agree": 4, "disagree": 0, "too_close_to_tell": 2}, "mean_difference": 0.0975, "mean_absolute_difference_as_percent_of_the_mean_size": 114.7, "mean_absolute_difference_in_changes_between_members_as_percent_of_their_mean_size": 25.6}, "r²SCAN+rVV10 against HSE06": {"on_each_member's_sign": {"agree": 1, "disagree": 0, "too_close_to_tell": 3}, "on_each_pair's_order": {"agree": 4, "disagree": 0, "too_close_to_tell": 2}, "mean_difference": 0.0725, "mean_absolute_difference_as_percent_of_the_mean_size": 85.3, "mean_absolute_difference_in_changes_between_members_as_percent_of_their_mean_size": 20.7}, "RPBE against HSE06": {"on_each_member's_sign": {"agree": 1, "disagree": 1, "too_close_to_tell": 2}, "on_each_pair's_order": {"agree": 4, "disagree": 0, "too_close_to_tell": 2}, "mean_difference": 0.155, "mean_absolute_difference_as_percent_of_the_mean_size": 182.4, "mean_absolute_difference_in_changes_between_members_as_percent_of_their_mean_size": 48.8}}}, {"quantity": "the top's height over the separated reactants, with the site neutral, any molecule in the gas and any carrier at the band edge of diamond, in eV", "methods_and_checks": ["Plane-wave PAW DFT, with waves that fade out about a cutoff of 510 eV and end at 561, the one k-point (¼, ¼, ¼) and 0.01 eV of Gaussian smearing. A learned potential proposed each route, and r²SCAN and HSE06 each relaxed its ends and its elastic band, unless a member's note says otherwise. The other hybrids are single points on HSE06's path, and the other functionals on r²SCAN's. Each member has its own lowest route, so the partner atoms can differ, as well as what the series changes. A route has a start and an end. Each is this route's own local minimum, with the reactants or the products side by side, and their lowest form can lie well under it. A site alone was relaxed once from the clean stack's structure, with no search for lower forms. Against 10 measured activation energies of H₂'s reaction with dangling bonds and of the H's loss, with zero-point terms, HSE06 was 0.35 eV off on average (16% of their size). That missed our marks, but beat predicting no change between like cases. The others' mean misses were: HISS 0.36 eV (17%), r²SCAN 0.39 eV (18%). At the Si and Ge of a channel, its barriers counted from H₂ in the gas were on average 0.33 eV too low (21%), and its energies to free an H atom 0.48 eV too high (18%). Some of the measured barriers count from H₂ dissolved in the oxide, which could move that first error by 0.1 eV (6%) either way. Those are all in Si, SiGe, SiC or SiO₂, and no other material's, passivant's or step's energy was checked."], "members": [{"member": "a dangling bond on C, backed by three C, at H201, 0.7 Å into the diamond from interface 1, diamond(111) under SiO₂", "HSE06": 0.65, "HISS": 0.69, "LC-ωPBE": 0.72, "r²SCAN": 0.55, "r²SCAN+rVV10": 0.41, "RPBE": 0.91}, {"member": "a dangling bond on C, backed by three C, at H202, 0.7 Å into the diamond from interface 1, diamond(111) under SiO₂", "HSE06": 0.67, "HISS": 0.72, "LC-ωPBE": 0.74, "r²SCAN": 0.59, "r²SCAN+rVV10": 0.45, "RPBE": 0.93}, {"member": "a dangling bond on C, backed by three C, at H203, 0.8 Å into the diamond from interface 2, diamond(111) under SiO₂", "HSE06": 0.83, "HISS": 0.84, "LC-ωPBE": 0.89, "r²SCAN": 0.75, "r²SCAN+rVV10": 0.62, "RPBE": 1.17}, {"member": "a dangling bond on C, backed by three C, at H204, 0.7 Å into the diamond from interface 2, diamond(111) under SiO₂", "HSE06": 0.66, "HISS": 0.7, "LC-ωPBE": 0.73, "r²SCAN": 0.56, "r²SCAN+rVV10": 0.42, "RPBE": 0.93}], "agreement": {"margin": 0.05, "all methods": {"on_each_member's_sign": {"agree": 4, "disagree": 0}, "on_each_pair's_order": {"agree": 3, "disagree": 0, "too_close_to_tell": 3}}, "HISS against HSE06": {"on_each_member's_sign": {"agree": 4, "disagree": 0}, "on_each_pair's_order": {"agree": 3, "disagree": 0, "too_close_to_tell": 3}, "mean_difference": 0.035, "mean_absolute_difference_as_percent_of_the_mean_size": 5.0, "mean_absolute_difference_in_changes_between_members_as_percent_of_their_mean_size": 21.8}, "LC-ωPBE against HSE06": {"on_each_member's_sign": {"agree": 4, "disagree": 0}, "on_each_pair's_order": {"agree": 3, "disagree": 0, "too_close_to_tell": 3}, "mean_difference": 0.0675, "mean_absolute_difference_as_percent_of_the_mean_size": 9.6, "mean_absolute_difference_in_changes_between_members_as_percent_of_their_mean_size": 5.5}, "r²SCAN against HSE06": {"on_each_member's_sign": {"agree": 4, "disagree": 0}, "on_each_pair's_order": {"agree": 3, "disagree": 0, "too_close_to_tell": 3}, "mean_difference": -0.09, "mean_absolute_difference_as_percent_of_the_mean_size": 12.8, "mean_absolute_difference_in_changes_between_members_as_percent_of_their_mean_size": 14.5}, "r²SCAN+rVV10 against HSE06": {"on_each_member's_sign": {"agree": 4, "disagree": 0}, "on_each_pair's_order": {"agree": 3, "disagree": 0, "too_close_to_tell": 3}, "mean_difference": -0.228, "mean_absolute_difference_as_percent_of_the_mean_size": 32.4, "mean_absolute_difference_in_changes_between_members_as_percent_of_their_mean_size": 20.0}, "RPBE against HSE06": {"on_each_member's_sign": {"agree": 4, "disagree": 0}, "on_each_pair's_order": {"agree": 3, "disagree": 0, "too_close_to_tell": 3}, "mean_difference": 0.282, "mean_absolute_difference_as_percent_of_the_mean_size": 40.2, "mean_absolute_difference_in_changes_between_members_as_percent_of_their_mean_size": 45.5}}}, {"quantity": "the reaction energy between the separated reactants and products, in eV", "methods_and_checks": ["Plane-wave PAW DFT, with waves that fade out about a cutoff of 510 eV and end at 561, the one k-point (¼, ¼, ¼) and 0.01 eV of Gaussian smearing. A learned potential proposed each route, and r²SCAN and HSE06 each relaxed its ends and its elastic band, unless a member's note says otherwise. The other hybrids are single points on HSE06's path, and the other functionals on r²SCAN's. Each member has its own lowest route, so the partner atoms can differ, as well as what the series changes. A route has a start and an end. Each is this route's own local minimum, with the reactants or the products side by side, and their lowest form can lie well under it. A site alone was relaxed once from the clean stack's structure, with no search for lower forms. Against 10 measured activation energies of H₂'s reaction with dangling bonds and of the H's loss, with zero-point terms, HSE06 was 0.35 eV off on average (16% of their size). That missed our marks, but beat predicting no change between like cases. The others' mean misses were: HISS 0.36 eV (17%), r²SCAN 0.39 eV (18%). At the Si and Ge of a channel, its barriers counted from H₂ in the gas were on average 0.33 eV too low (21%), and its energies to free an H atom 0.48 eV too high (18%). Some of the measured barriers count from H₂ dissolved in the oxide, which could move that first error by 0.1 eV (6%) either way. Those are all in Si, SiGe, SiC or SiO₂, and no other material's, passivant's or step's energy was checked."], "members": [{"member": "a dangling bond on C, backed by three C, at H201, 0.7 Å into the diamond from interface 1, diamond(111) under SiO₂", "HSE06": 0.02, "HISS": -0.03, "LC-ωPBE": -0.07, "r²SCAN": 0.2, "r²SCAN+rVV10": 0.15, "RPBE": 0.29}, {"member": "a dangling bond on C, backed by three C, at H202, 0.7 Å into the diamond from interface 1, diamond(111) under SiO₂", "HSE06": 0.04, "HISS": -0.01, "LC-ωPBE": -0.05, "r²SCAN": 0.22, "r²SCAN+rVV10": 0.17, "RPBE": 0.32}, {"member": "a dangling bond on C, backed by three C, at H203, 0.8 Å into the diamond from interface 2, diamond(111) under SiO₂", "HSE06": 0.04, "HISS": -0.01, "LC-ωPBE": -0.05, "r²SCAN": 0.22, "r²SCAN+rVV10": 0.16, "RPBE": 0.32}, {"member": "a dangling bond on C, backed by three C, at H204, 0.7 Å into the diamond from interface 2, diamond(111) under SiO₂", "HSE06": 0.02, "HISS": -0.03, "LC-ωPBE": -0.07, "r²SCAN": 0.2, "r²SCAN+rVV10": 0.14, "RPBE": 0.29}], "agreement": {"margin": 0.05, "all methods": {"on_each_member's_sign": {"agree": 0, "disagree": 2, "too_close_to_tell": 2}, "on_each_pair's_order": {"agree": 0, "disagree": 0, "too_close_to_tell": 6}}, "HISS against HSE06": {"on_each_member's_sign": {"agree": 0, "disagree": 0, "too_close_to_tell": 4}, "on_each_pair's_order": {"agree": 0, "disagree": 0, "too_close_to_tell": 6}, "mean_difference": -0.05, "mean_absolute_difference_as_percent_of_the_mean_size": null, "mean_absolute_difference_in_changes_between_members_as_percent_of_their_mean_size": null}, "LC-ωPBE against HSE06": {"on_each_member's_sign": {"agree": 0, "disagree": 0, "too_close_to_tell": 4}, "on_each_pair's_order": {"agree": 0, "disagree": 0, "too_close_to_tell": 6}, "mean_difference": -0.09, "mean_absolute_difference_as_percent_of_the_mean_size": null, "mean_absolute_difference_in_changes_between_members_as_percent_of_their_mean_size": null}, "r²SCAN against HSE06": {"on_each_member's_sign": {"agree": 0, "disagree": 0, "too_close_to_tell": 4}, "on_each_pair's_order": {"agree": 0, "disagree": 0, "too_close_to_tell": 6}, "mean_difference": 0.18, "mean_absolute_difference_as_percent_of_the_mean_size": null, "mean_absolute_difference_in_changes_between_members_as_percent_of_their_mean_size": null}, "r²SCAN+rVV10 against HSE06": {"on_each_member's_sign": {"agree": 0, "disagree": 0, "too_close_to_tell": 4}, "on_each_pair's_order": {"agree": 0, "disagree": 0, "too_close_to_tell": 6}, "mean_difference": 0.125, "mean_absolute_difference_as_percent_of_the_mean_size": null, "mean_absolute_difference_in_changes_between_members_as_percent_of_their_mean_size": null}, "RPBE against HSE06": {"on_each_member's_sign": {"agree": 0, "disagree": 0, "too_close_to_tell": 4}, "on_each_pair's_order": {"agree": 0, "disagree": 0, "too_close_to_tell": 6}, "mean_difference": 0.275, "mean_absolute_difference_as_percent_of_the_mean_size": null, "mean_absolute_difference_in_changes_between_members_as_percent_of_their_mean_size": null}}}]}